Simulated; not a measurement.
{"formula": "Ni3RhZn", "space_group": "P2_1/m", "property": "orbital make-up of the electronic states", "method": {"name": "r²SCAN, with Löwdin's projections of the states", "program": "our DFT code", "known_error": "In our tests on 61 crystals, our DFT code and VASP agreed within 0.05 eV on a centre and 1 point on a share nine times in ten, but another choice of orbitals often changes a share by 10 to 60% of itself, and typically moves a centre by 0.1 eV, or by 0.3 for an early metal's d and 0.7 for a metal's p."}, "notes": ["Our DFT code projects the states on free atoms' orbitals, made orthogonal by Löwdin's method, and our own script averages over energy, so counts and shares are approximate.", "A shell's centre is the mean energy of the middle 80% of its filled states, over all its element's atoms, and its marks are the means around their 10% and 90% points. Its count includes its share of the bonds, so a formally empty shell has one too.", "In our tests against measurement (in arXiv:1505.05245 and arXiv:2007.11150), r²SCAN put the d states of Zn and Cd 1.6 to 3.2 eV too high.", "Energies are from the Fermi level, and states are counted down to −12 eV, or −17 for Zn 3d. A shell may have gaps between its marks, so its centre is a mean and needn't be a level. Weight in a distant band can pull a mark far out, and the centre too.", "Densities of states are of both spins, and are converged to about 5%, except beside narrow peaks and in dips. Those at the Fermi level are averaged over about 0.1 eV, so beside a steep edge they take in its tail.", "The rest of the states lies in shells that aren't named, such as most elements' outer s, or in no orbital, as between the atoms. Most metals' empty p shells aren't projected on, so their neighbours' counts and shares take in part of that weight.", "The remaining notes are on the crystal's structure and ground state.", "r²SCAN can give a metal moments that are too large, or that the real one lacks, and can choose the wrong order."], "values": {"filled_shells": {"Ni 3d": {"electrons_per_atom": 8.8, "centre_eV": -2.01, "lower_mark_eV": -3.9, "upper_mark_eV": -0.6}, "Rh 4d": {"electrons_per_atom": 8.5, "centre_eV": -2.88, "lower_mark_eV": -5.1, "upper_mark_eV": -0.6}, "Zn 3d": {"electrons_per_atom": 10.0, "centre_eV": -7.3, "lower_mark_eV": -7.5, "upper_mark_eV": -6.5}}, "states_at_the_fermi_level_per_eV_per_atom": 0.87, "mean_states_per_eV_per_atom_in_ranges_from_the_fermi_level": {"−1.5 to 0 eV": 1.72, "−0.3 to 0 eV": 0.99, "0 to 0.3 eV": 0.79, "0 to 1.5 eV": 0.58}, "shares_at_the_fermi_level_percent": {"Ni 3d": 65, "Rh 4d": 22, "the rest": 13}, "states_at_the_fermi_level_per_eV_per_atom_of_its_element": {"Ni 3d": 0.94, "Rh 4d": 0.93, "Zn 3d": 0.018}}, "structure": {"cell": {"a": 4.422, "b": 4.176, "c": 6.711, "beta": 109}, "sites": [["Ni", "2e", 0.0373, 0.25, 0.4017], ["Ni", "2e", 0.6398, 0.25, 0.5936], ["Ni", "2e", 0.8393, 0.25, 0.0024], ["Rh", "2e", 0.2336, 0.25, 0.7958], ["Zn", "2e", 0.4267, 0.25, 0.2048]], "relaxed_in": "r²SCAN", "starting_structure": "a calculated one from the Alexandria database"}, "ground_state": {"method": "r²SCAN", "program": "our DFT code", "energy_above_hull_meV_per_atom": 95, "magnetic_order": "ferromagnetic"}, "notes_on_the_results": {"notes": ["Within 1.5 eV of the Fermi level the density of states, per eV and atom and averaged over about 0.1 eV, is highest (2.18) at −1.40 eV. Within 1.5 eV of the Fermi level it is lowest (0.32) at the upper end of that range."]}, "run_times": {"this_property": ["Our DFT code, r²SCAN single point with density of states (10 atoms, 486 k-points, 2,816-point k-mesh for the density of states, spin-polarised): 5.2 min on 16 vCPUs (Intel Xeon)."]}}